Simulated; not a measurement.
{"series": "The ions of MoClL2 (L neutral), in the gas", "what_changes": "the ligand L", "about": "These values are gathered from the members' own records, and the series may have further members that aren't given here. A pair of members is compared in the methods that have both. The methods disagree on it if two put it in opposite orders, each by more than any stated margin, and it's otherwise too close to tell if one is within that margin. Signs are counted likewise. A percentage is null where the mean size is within the margin. Agreement between methods doesn't show that they're right.", "quantities": [{"quantity": "the vertical ionisation energy, in eV", "methods_and_checks": ["Single points in PySCF, in a triple-zeta basis with diffuse functions (quadruple zeta for CCSD(T)), on ωB97X-D3(BJ) structures, with a shared spin–orbit shift and, unless the value is vertical, zero-point energy. A member may never have been made. The check that follows covers only the members that are marked as within it. On 24 measured vertical ionisation energies of transition metals' compounds (d⁰ and d¹⁰ halides and oxides, metallocenes and two carbonyls), ωB97M-V is off by a mean of 0.22 eV (2.3%), which passes the limit of 5% that was set beforehand, as do its trends."], "members": [{"member": "MoCl(CO)2 (L = CO, carbonyl)", "note": "The methods disagree on the spin of MoCl(CO)2: the doublet is lower in B2GP-PLYP-D3(BJ), by up to 0.02 eV. The relaxed MoCl(CO)2 is taken as the quartet in every method.", "ωB97M-V": 8.42, "PBE0-D3(BJ)": 8.5, "r²SCAN-D4": 8.49, "B2GP-PLYP-D3(BJ)": 8.53, "CCSD(T)": 8.44}, {"member": "MoCl(PMe3)2 (L = PMe3, trimethylphosphine)", "ωB97M-V": 5.55, "PBE0-D3(BJ)": 5.41, "r²SCAN-D4": 5.41, "B2GP-PLYP-D3(BJ)": 5.58}, {"member": "MoCl(NCMe)2 (L = NCMe, acetonitrile)", "note": "MoCl(NCMe)2 has 2 further Mo–C contacts at a bonding distance (1.99 Å).", "ωB97M-V": 7.7, "PBE0-D3(BJ)": 7.71, "r²SCAN-D4": 7.6, "B2GP-PLYP-D3(BJ)": 7.64, "CCSD(T)": 7.71}], "agreement": {"margin": 0.05, "all methods": {"on_each_member's_sign": {"agree": 3, "disagree": 0}, "on_each_pair's_order": {"agree": 3, "disagree": 0}}, "PBE0-D3(BJ) against ωB97M-V": {"on_each_member's_sign": {"agree": 3, "disagree": 0}, "on_each_pair's_order": {"agree": 3, "disagree": 0}, "mean_difference": -0.0167, "mean_absolute_difference_as_percent_of_the_mean_size": 1.1, "mean_absolute_difference_in_changes_between_members_as_percent_of_their_mean_size": 7.7}, "r²SCAN-D4 against ωB97M-V": {"on_each_member's_sign": {"agree": 3, "disagree": 0}, "on_each_pair's_order": {"agree": 3, "disagree": 0}, "mean_difference": -0.0567, "mean_absolute_difference_as_percent_of_the_mean_size": 1.4, "mean_absolute_difference_in_changes_between_members_as_percent_of_their_mean_size": 7.3}, "B2GP-PLYP-D3(BJ) against ωB97M-V": {"on_each_member's_sign": {"agree": 3, "disagree": 0}, "on_each_pair's_order": {"agree": 3, "disagree": 0}, "mean_difference": 0.0267, "mean_absolute_difference_as_percent_of_the_mean_size": 0.9, "mean_absolute_difference_in_changes_between_members_as_percent_of_their_mean_size": 5.9}, "CCSD(T) against ωB97M-V": {"on_each_member's_sign": {"agree": 2, "disagree": 0}, "on_each_pair's_order": {"agree": 1, "disagree": 0}, "mean_difference": 0.015, "mean_absolute_difference_as_percent_of_the_mean_size": 0.2, "mean_absolute_difference_in_changes_between_members_as_percent_of_their_mean_size": 1.4}}}, {"quantity": "the adiabatic ionisation energy, in eV", "methods_and_checks": ["Single points in PySCF, in a triple-zeta basis with diffuse functions (quadruple zeta for CCSD(T)), on ωB97X-D3(BJ) structures, with a shared spin–orbit shift and, unless the value is vertical, zero-point energy. A member may never have been made. Each ion has the lowest form that any start reached. Other isomers weren't searched for, and may lie lower. The check that follows covers only the members that are marked as within it. On 23 measured adiabatic ionisation energies of transition metals' compounds (small oxides, carbonyls, Cp compounds and three monofluorides), ωB97M-V is off by a mean of 0.22 eV (2.9%), which passes the limit of 5% that was set beforehand, as do its trends."], "members": [{"member": "MoCl(CO)2 (L = CO, carbonyl)", "note": "The methods disagree on the spin of MoCl(CO)2: the doublet is lower in B2GP-PLYP-D3(BJ), by up to 0.02 eV. The relaxed MoCl(CO)2 is taken as the quartet in every method. The quintet of MoCl(CO)2⁺ lies too close to its triplet to be sure of its spin.", "ωB97M-V": 7.79, "PBE0-D3(BJ)": 7.92, "r²SCAN-D4": 7.91, "B2GP-PLYP-D3(BJ)": 7.87, "CCSD(T)": 7.92}, {"member": "MoCl(PMe3)2 (L = PMe3, trimethylphosphine)", "ωB97M-V": 5.15, "PBE0-D3(BJ)": 5.06, "r²SCAN-D4": 5.1, "B2GP-PLYP-D3(BJ)": 5.23}, {"member": "MoCl(NCMe)2 (L = NCMe, acetonitrile)", "note": "MoCl(NCMe)2 has 2 further Mo–C contacts at a bonding distance (1.99 Å). MoCl(NCMe)2⁺ has 2 stretched or broken Mo–C bonds (3.23, 3.30 Å). So this value isn't comparable with an intact ion's. CCSD(T) is unsure, since its triples move it by 0.79 eV for this value.", "ωB97M-V": 6.41, "PBE0-D3(BJ)": 6.7, "r²SCAN-D4": 6.91, "B2GP-PLYP-D3(BJ)": 6.84, "CCSD(T)": 6.75}], "agreement": {"margin": 0.05, "all methods": {"on_each_member's_sign": {"agree": 3, "disagree": 0}, "on_each_pair's_order": {"agree": 3, "disagree": 0}}, "PBE0-D3(BJ) against ωB97M-V": {"on_each_member's_sign": {"agree": 3, "disagree": 0}, "on_each_pair's_order": {"agree": 3, "disagree": 0}, "mean_difference": 0.11, "mean_absolute_difference_as_percent_of_the_mean_size": 2.6, "mean_absolute_difference_in_changes_between_members_as_percent_of_their_mean_size": 14.4}, "r²SCAN-D4 against ωB97M-V": {"on_each_member's_sign": {"agree": 3, "disagree": 0}, "on_each_pair's_order": {"agree": 3, "disagree": 0}, "mean_difference": 0.19, "mean_absolute_difference_as_percent_of_the_mean_size": 3.5, "mean_absolute_difference_in_changes_between_members_as_percent_of_their_mean_size": 20.8}, "B2GP-PLYP-D3(BJ) against ωB97M-V": {"on_each_member's_sign": {"agree": 3, "disagree": 0}, "on_each_pair's_order": {"agree": 3, "disagree": 0}, "mean_difference": 0.197, "mean_absolute_difference_as_percent_of_the_mean_size": 3.0, "mean_absolute_difference_in_changes_between_members_as_percent_of_their_mean_size": 13.3}, "CCSD(T) against ωB97M-V": {"on_each_member's_sign": {"agree": 2, "disagree": 0}, "on_each_pair's_order": {"agree": 1, "disagree": 0}, "mean_difference": 0.235, "mean_absolute_difference_as_percent_of_the_mean_size": 3.3, "mean_absolute_difference_in_changes_between_members_as_percent_of_their_mean_size": 15.2}}}, {"quantity": "the adiabatic electron affinity, in eV", "methods_and_checks": ["Single points in PySCF, in a triple-zeta basis with diffuse functions (quadruple zeta for CCSD(T)), on ωB97X-D3(BJ) structures, with a shared spin–orbit shift and, unless the value is vertical, zero-point energy. A member may never have been made. Each ion has the lowest form that any start reached. Other isomers weren't searched for, and may lie lower. The check that follows covers only the members that are marked as within it. On 36 measured adiabatic electron affinities of transition metals' compounds (mostly oxides and carbonyls, with only two halides), ωB97M-V is off by a mean of 0.20 eV (9.8%), which passes the limit of 12% that was set beforehand, as do its trends."], "members": [{"member": "MoCl(CO)2 (L = CO, carbonyl)", "note": "The methods disagree on the spin of MoCl(CO)2: the doublet is lower in B2GP-PLYP-D3(BJ), by up to 0.02 eV. The relaxed MoCl(CO)2 is taken as the quartet in every method.", "ωB97M-V": 2.27, "PBE0-D3(BJ)": 2.45, "r²SCAN-D4": 2.54, "B2GP-PLYP-D3(BJ)": 2.69, "CCSD(T)": 2.57}, {"member": "MoCl(PMe3)2 (L = PMe3, trimethylphosphine)", "ωB97M-V": 0.4, "PBE0-D3(BJ)": 0.44, "r²SCAN-D4": 0.58, "B2GP-PLYP-D3(BJ)": 0.74}, {"member": "MoCl(NCMe)2 (L = NCMe, acetonitrile)", "note": "MoCl(NCMe)2 has 2 further Mo–C contacts at a bonding distance (1.99 Å). MoCl(NCMe)2⁻ has 1 stretched or broken Mo–N bond (3.25 Å), 1 stretched or broken C–C bond (2.95 Å) and 1 new Mo–C contact at a bonding distance (2.12 Å). So this value isn't comparable with an intact ion's. That form came from a start with a ligand already split, which anions with most other ligands didn't have.", "ωB97M-V": 2.05, "PBE0-D3(BJ)": 1.7, "r²SCAN-D4": 1.74, "B2GP-PLYP-D3(BJ)": 1.91, "CCSD(T)": 2.08}], "agreement": {"margin": 0.05, "all methods": {"on_each_member's_sign": {"agree": 3, "disagree": 0}, "on_each_pair's_order": {"agree": 3, "disagree": 0}}, "PBE0-D3(BJ) against ωB97M-V": {"on_each_member's_sign": {"agree": 3, "disagree": 0}, "on_each_pair's_order": {"agree": 3, "disagree": 0}, "mean_difference": -0.0433, "mean_absolute_difference_as_percent_of_the_mean_size": 12.1, "mean_absolute_difference_in_changes_between_members_as_percent_of_their_mean_size": 28.3}, "r²SCAN-D4 against ωB97M-V": {"on_each_member's_sign": {"agree": 3, "disagree": 0}, "on_each_pair's_order": {"agree": 3, "disagree": 0}, "mean_difference": 0.0467, "mean_absolute_difference_as_percent_of_the_mean_size": 16.1, "mean_absolute_difference_in_changes_between_members_as_percent_of_their_mean_size": 31.0}, "B2GP-PLYP-D3(BJ) against ωB97M-V": {"on_each_member's_sign": {"agree": 3, "disagree": 0}, "on_each_pair's_order": {"agree": 3, "disagree": 0}, "mean_difference": 0.207, "mean_absolute_difference_as_percent_of_the_mean_size": 19.1, "mean_absolute_difference_in_changes_between_members_as_percent_of_their_mean_size": 29.9}, "CCSD(T) against ωB97M-V": {"on_each_member's_sign": {"agree": 2, "disagree": 0}, "on_each_pair's_order": {"agree": 1, "disagree": 0}, "mean_difference": 0.165, "mean_absolute_difference_as_percent_of_the_mean_size": 7.6, "mean_absolute_difference_in_changes_between_members_as_percent_of_their_mean_size": 122.7}}}, {"quantity": "the peak of the total cross section for ionisation by electrons, in Å²", "methods_and_checks": ["The binary-encounter-Bethe (BEB) model, on PySCF's Hartree–Fock orbitals with its threshold moved to DFT's ionisation energy, or on G₀W₀'s levels from ωB97X-D3(BJ). Both have core potentials beyond Ne. On 1 measured peak cross section of a transition metal's compound, BEB on Hartree–Fock's levels is off by 0.30 Å² (2.0%), but that is too few to judge."], "members": [{"member": "MoCl(CO)2 (L = CO, carbonyl)", "note": "The methods disagree on the spin of MoCl(CO)2: the doublet is lower in B2GP-PLYP-D3(BJ), by up to 0.02 eV. The relaxed MoCl(CO)2 is taken as the quartet in every method.", "BEB on Hartree–Fock's levels": 12.7, "BEB on G₀W₀'s levels": 15.1}, {"member": "MoCl(PMe3)2 (L = PMe3, trimethylphosphine)", "BEB on Hartree–Fock's levels": 33.8, "BEB on G₀W₀'s levels": 40.0}, {"member": "MoCl(NCMe)2 (L = NCMe, acetonitrile)", "note": "MoCl(NCMe)2 has 2 further Mo–C contacts at a bonding distance (1.99 Å).", "BEB on Hartree–Fock's levels": 19.4, "BEB on G₀W₀'s levels": 22.4}], "agreement": {"BEB on G₀W₀'s levels against BEB on Hartree–Fock's levels": {"on_each_member's_sign": {"agree": 3, "disagree": 0}, "on_each_pair's_order": {"agree": 3, "disagree": 0}, "mean_difference": 3.87, "mean_absolute_difference_as_percent_of_the_mean_size": 17.6, "mean_absolute_difference_in_changes_between_members_as_percent_of_their_mean_size": 18.0}}}, {"quantity": "the mean static electronic polarisability, in Å³", "methods_and_checks": ["ωB97M-V without its VV10 term, in PySCF, with all electrons in x2c-TZVPPall and diffuse functions. The polarisability is the electronic part alone, from the dipole in small static fields. The check that follows covers only the members that are marked as within it. On 16 measured polarisabilities (of hydrides, halides, three metallocenes and OsO4), ωB97M-V is off by a mean of 0.31 Å³ (3.6%), which passes the limit of 6% that was set beforehand, as do its trends."], "members": [{"member": "MoCl(CO)2 (L = CO, carbonyl)", "note": "The methods disagree on the spin of MoCl(CO)2: the doublet is lower in B2GP-PLYP-D3(BJ), by up to 0.02 eV. The relaxed MoCl(CO)2 is taken as the quartet in every method.", "ωB97M-V": 13.5}, {"member": "MoCl(PMe3)2 (L = PMe3, trimethylphosphine)", "ωB97M-V": 29.3}, {"member": "MoCl(NCMe)2 (L = NCMe, acetonitrile)", "note": "MoCl(NCMe)2 has 2 further Mo–C contacts at a bonding distance (1.99 Å).", "ωB97M-V": 17.1}]}]}